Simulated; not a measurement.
{"material": "AlN with Be on 12.5% of the cation sites and Sn on 12.5% of the cation sites, stress-free", "series": ["AlN with 6 Be on cation sites and 6 X on cation sites, in a cell of 48 formula units, stress-free: the element X changes", "AlN with n Be on cation sites and n Sn on cation sites, in a cell of 48 formula units, stress-free: the number n changes", "AlN with 6 X on cation sites and 6 Sn on cation sites, in a cell of 48 formula units, stress-free: the element X changes"], "method": "Plane-wave PAW DFT in our DFT code, with static nuclei, in a neutral periodic cell of 48 formula units, Al36Be6Sn6N48. Structures were searched with the learned potential PET-MAD, which also proposed the steps, and relaxed on r²SCAN+rVV10's forces at the k-point (¼, ¼, ¼). Values in r²SCAN, PBEsol and LDA are each relaxed again in that functional, on its own lattice, and HSE06's are single points on the r²SCAN+rVV10 structures. Energies, gaps and charges are taken on four k-points that include Γ, after a search for lower electronic states, which also tries spin in the main method, and in the others if the gap is narrow. A gap is between the last filled and the first empty level there, a defect's included. The smooth cutoff is centred at 570 eV, or 510 eV in HSE06. The cell's size and c/a are free, and it keeps its hexagonal shape. The cations are in one fixed quasi-random arrangement. Coordinations are Hoppe's effective ones, with their weighted bond lengths. The dopants' and vacancies' sites aren't searched again in the reversed state, so it can differ in energy. Uniform reversal is a climbing elastic band on which the columns of atoms along c are held in step. The atoms are otherwise free. A barrier is its top over the starting state. That top wasn't tested for a second unstable direction, so a lower way may lie beside it. The polarisation is half the charge that a reversal moves along c, by Berry phases. Those phases, and the images' and the reversed state's energies, are at (¼, ¼, ¼). The steepest slope is the field along c at which the band's own path would run downhill throughout. Nothing is relaxed in a field, so it only estimates the intrinsic coercive field. Real films switch by nuclei and moving walls, at lower fields. The free path holds no atoms, and its barrier depends on the cell's size. It was searched with PET-MAD, on which its way between the saddles rests. The other methods have only the saddle that is highest in the main one.", "known_errors": ["The checks against measurements give mean differences, for r²SCAN+rVV10 unless another method is named. Our marks were set beforehand. A value's is in brackets, and changes between compositions or stresses have to be within 50% of their size, with 80% going the right way.", "The polarisation, against the remanent one of AlScN, AlBN, AlYN, AlGdN, GaScN and ZnMgO films: 7% off on 15 values (mark 10%); the changes are 37% off; 6 of 6 go the right way. This met our marks.", "The steepest slope of a uniform reversal's energy against its polarisation, in stress-free cells, against alloy films' coercive fields: 4.0 times as large on 9 values (mark 50%). This missed our marks. In clamped AlScN it's 6 times. Films switch by nuclei and moving walls.", "That slope's relative changes, against those of coercive fields: the changes are 39% off; 12 of 14 go the right way. This met our marks.", "Barriers have no measured values. Other dopants weren't checked, nor the effects of vacancies.", "VASP's r²SCAN+rVV10 differs by 1% on 6 barriers (of 228 meV per formula unit on average).", "In undoped crystals, on 24 barriers (of 409 meV per formula unit on average), the differences from the RPA are 3% for r²SCAN+rVV10, 4% for r²SCAN, 8% for PBEsol, 4% for LDA and 2% for HSE06.", "The free path is searched twice, the second time harder, and the lower sound one is kept. ", "Our DFT code warns that the Berry phases' mesh is coarse, but 2×2×4 k-points changed 7 polarisations by 0.2% at most.", "Another quasi-random arrangement of the dopants changed 12 uniform barriers by 4% on average, and 19 meV per formula unit at most."], "starting_state": {"r²SCAN+rVV10": {"a_A": 3.125, "c_A": 5.004, "c_over_a": 1.601, "mean_u": 0.3814, "least_and_most_buckling_of_a_column_A": [0.5, 0.7], "volume_per_cation_site_A3": 21.16, "by_element": {"Al": {"coordination": 4.0, "bond_A": 1.891, "bader_charge_e": 2.5}, "Sn": {"coordination": 4.0, "bond_A": 2.034, "bader_charge_e": 2.04}, "Be": {"coordination": 3.9, "bond_A": 1.829, "bader_charge_e": 1.73}, "N": {"coordination": 3.9, "bond_A": 1.897, "bader_charge_e": -2.34}}}, "gap_eV": {"r²SCAN+rVV10": 2.55, "HSE06": 3.39}}, "uniform_reversal": {"by the layered hexagonal structure": {"motion": "Each buckled layer flattens, and buckles the other way.", "barrier_meV_per_formula_unit": {"r²SCAN+rVV10": 275.3, "r²SCAN": 282.4, "PBEsol": 247.2, "LDA": 250.6, "HSE06": 273.9}, "polarisation_uC_per_cm2": {"r²SCAN+rVV10": 133.2, "r²SCAN": 132.9, "PBEsol": 132.6, "LDA": 134.7}, "steepest_slope_as_a_field_there_and_back_MV_per_cm": {"r²SCAN+rVV10": [27.7, 28.0], "r²SCAN": [28.5, 28.6], "PBEsol": [24.9, 24.9], "LDA": [25.5, 25.5]}, "reversed_state's_energy_meV_per_formula_unit": {"r²SCAN+rVV10": -2.5, "r²SCAN": -2.5, "PBEsol": -2.3, "LDA": -2.4}, "r²SCAN+rVV10": {"anions'_mean_travel_against_the_cations_A": 1.187, "effective_charge_of_an_anion_over_that_travel_e": -2.97, "images": {"charge_switched_uC_per_cm2": [0.0, 8.7, 20.9, 38.2, 62.7, 95.0, 132.1, 169.9, 203.1, 228.4, 245.6, 257.7, 266.5], "energy_meV_per_formula_unit": [0.0, 16.8, 59.9, 120.8, 190.4, 251.0, 275.7, 250.9, 189.7, 118.4, 57.1, 14.2, -2.5], "largest_force_left_eV_per_A": 0.06}}, "top": {"r²SCAN+rVV10": {"a_A": 3.282, "c_A": 4.346, "c_over_a": 1.324, "mean_u": 0.4992, "least_and_most_buckling_of_a_column_A": [-0.01, 0.01], "volume_per_cation_site_A3": 20.27, "by_element": {"Al": {"coordination": 4.2, "bond_A": 1.926, "bader_charge_e": 2.52}, "Sn": {"coordination": 4.5, "bond_A": 2.057, "bader_charge_e": 2.17}, "Be": {"coordination": 3.3, "bond_A": 1.822, "bader_charge_e": 1.74}, "N": {"coordination": 4.1, "bond_A": 1.929, "bader_charge_e": -2.38}}}, "gap_eV": {"r²SCAN+rVV10": 1.84, "HSE06": 2.65}}}}, "lowest_free_path_found": {"search": "PET-MAD relaxed 10 paths, towards 1 reversed state. The one that was kept, by its r²SCAN+rVV10 top, began as the route by the layered hexagonal structure, taken by single columns. It has 21 high summits in PET-MAD, of which r²SCAN+rVV10 refined 1.", "barrier_meV_per_formula_unit": {"r²SCAN+rVV10": 72.7, "r²SCAN": 68.7, "PBEsol": 72.4, "LDA": 75.2, "HSE06": 69.0}, "r²SCAN+rVV10": {"barrier_eV_per_cell": 3.49, "barrier_over_the_lowest_uniform_one": 0.26, "columns_at_the_top": {"under a fifth of the way": 10, "on their way": 2, "over four fifths of the way": 12}}, "top": {"r²SCAN+rVV10": {"a_A": 3.135, "c_A": 5.066, "c_over_a": 1.616, "mean_u": 0.5139, "least_and_most_buckling_of_a_column_A": [-0.75, 0.72], "volume_per_cation_site_A3": 21.56, "by_element": {"Al": {"coordination": 3.9, "bond_A": 1.885, "bader_charge_e": 2.5}, "Sn": {"coordination": 3.9, "bond_A": 2.035, "bader_charge_e": 2.06}, "Be": {"coordination": 3.8, "bond_A": 1.813, "bader_charge_e": 1.73}, "N": {"coordination": 3.9, "bond_A": 1.892, "bader_charge_e": -2.35}}}, "gap_eV": {"r²SCAN+rVV10": 2.43, "HSE06": 3.26}}}, "changes": {"from": "AlN, stress-free", "the barrier to uniform reversal by the layered hexagonal structure, in meV per formula unit": {"r²SCAN+rVV10": 49.1, "r²SCAN": 47.6, "PBEsol": 52.7, "LDA": 56.5, "HSE06": 50.3, "methods_agree_on_the_sign": "yes"}, "the barrier on the lowest free path found, in meV per formula unit": {"r²SCAN+rVV10": -22.3, "r²SCAN": -22.7, "PBEsol": -20.1, "LDA": -20.8, "HSE06": -23.0, "methods_agree_on_the_sign": "yes"}, "the polarisation that reverses by the layered hexagonal structure, in μC/cm²": {"r²SCAN+rVV10": -1.8, "r²SCAN": -1.8, "PBEsol": -1.2, "LDA": -1.3, "methods_agree_on_the_sign": "yes"}}, "r²SCAN+rVV10_structure_at_the_top_by_the_layered_hexagonal_structure": {"cell_A": [[9.847, 0.0, 0.0], [0.0, 11.37, 0.0], [0.0, 0.0, 8.692]], "fractional_positions": {"Al": "0.9992 0.0016 0.9660; 0.1682 0.2414 0.9639; 0.0034 0.1630 0.2210; 0.1668 0.4091 0.2114; 0.9967 0.9987 0.4752; 0.1700 0.2417 0.4788; 0.0048 0.1646 0.7202; 0.1700 0.4087 0.7315; 0.0019 0.4988 0.9554; 0.0000 0.6688 0.2296; 0.1710 0.9282 0.2386; 0.0016 0.4987 0.4864; 0.1652 0.7576 0.4839; 0.0009 0.6658 0.7127; 0.1740 0.9312 0.7031; 0.3301 0.1574 0.2326; 0.5000 0.4069 0.2168; 0.4973 0.2436 0.4774; 0.3375 0.4973 0.9575; 0.5009 0.7634 0.9456; 0.4953 0.9314 0.2132; 0.4958 0.7640 0.4965; 0.4954 0.9319 0.7257; 0.8329 0.2401 0.9569; 0.6659 0.1581 0.2271; 0.6629 0.9965 0.4744; 0.8341 0.2440 0.4831; 0.6651 0.1629 0.7111; 0.8320 0.4128 0.7216; 0.6623 0.4991 0.9484; 0.8320 0.7553 0.9544; 0.8320 0.9229 0.2145; 0.6647 0.4976 0.4925; 0.8345 0.7548 0.4867; 0.6610 0.6667 0.7203; 0.8297 0.9227 0.7255", "Sn": "0.1669 0.7610 0.9563; 0.4953 0.2374 0.9593; 0.3331 0.6691 0.2206; 0.3372 0.4961 0.4895; 0.8369 0.4117 0.2194; 0.6679 0.6729 0.2211", "Be": "0.3330 0.0069 0.9460; 0.3450 0.0097 0.4949; 0.3271 0.1627 0.7098; 0.5018 0.4086 0.7242; 0.3383 0.6683 0.7227; 0.6632 0.9970 0.9631", "N": "0.9997 0.0004 0.2196; 0.1626 0.2490 0.2201; 0.0000 0.1652 0.4744; 0.1580 0.4094 0.4758; 0.9981 0.0002 0.7207; 0.1729 0.2449 0.7212; 0.9994 0.1668 0.9658; 0.1676 0.4144 0.9652; 0.0117 0.5055 0.2190; 0.1549 0.7594 0.2270; 0.9998 0.6648 0.4774; 0.1635 0.9199 0.4779; 0.0005 0.4974 0.7221; 0.1743 0.7467 0.7138; 0.9916 0.6630 0.9645; 0.1726 0.9345 0.9636; 0.3321 0.9977 0.2269; 0.5032 0.2432 0.2219; 0.3337 0.1653 0.4584; 0.5113 0.4093 0.4558; 0.3333 0.0152 0.7134; 0.4981 0.2550 0.7143; 0.3211 0.1535 0.9833; 0.5017 0.4196 0.9835; 0.3317 0.4889 0.2155; 0.5011 0.7676 0.2187; 0.3336 0.6754 0.4666; 0.4929 0.9228 0.4805; 0.3402 0.4998 0.7284; 0.4915 0.7485 0.7222; 0.3432 0.6643 0.9752; 0.5024 0.9269 0.9579; 0.6664 0.9972 0.2350; 0.8339 0.2368 0.2203; 0.6678 0.1675 0.4729; 0.8342 0.4161 0.4774; 0.6677 0.0009 0.7041; 0.8346 0.2485 0.7189; 0.6764 0.1508 0.9654; 0.8323 0.4138 0.9630; 0.6600 0.4976 0.2195; 0.8448 0.7565 0.2205; 0.6639 0.6675 0.4799; 0.8339 0.9155 0.4721; 0.6611 0.4956 0.7207; 0.8323 0.7498 0.7195; 0.6658 0.6679 0.9605; 0.8284 0.9191 0.9672"}}, "run_times": ["one route's r²SCAN+rVV10 relaxations and elastic bands in our DFT code, with starts and steps from PET-MAD (96 atoms): 588 s on 8 vCPUs (AMD EPYC 9755).", "a search for paths with PET-MAD, and its r²SCAN+rVV10 saddles in our DFT code, 2 runs (96 atoms): 1,924 to 7,067 s each on 16 vCPUs (AMD EPYC 9755, Intel Xeon 6975P-C).", "r²SCAN+rVV10 single points in our DFT code, with a search for lower electronic states and Bader charges (96 atoms): 385 s on 8 vCPUs (AMD EPYC 9755).", "the phases, bands and saddle relaxed again in r²SCAN, in our DFT code, with steps from PET-MAD (96 atoms): 430 s on 8 vCPUs (AMD EPYC 9755).", "r²SCAN single points in our DFT code, with a search for lower electronic states (96 atoms): 86 s on 8 vCPUs (AMD EPYC 9755).", "the phases, bands and saddle relaxed again in PBEsol, in our DFT code, with steps from PET-MAD (96 atoms): 450 s on 8 vCPUs (AMD EPYC 9755).", "PBEsol single points in our DFT code, with a search for lower electronic states (96 atoms): 60 s on 8 vCPUs (AMD EPYC 9755).", "the phases, bands and saddle relaxed again in LDA, in our DFT code, with steps from PET-MAD (96 atoms): 300 s on 8 vCPUs (AMD EPYC 9755).", "LDA single points in our DFT code, with a search for lower electronic states (96 atoms): 59 s on 8 vCPUs (AMD EPYC 9755).", "HSE06 single points in our DFT code, with a search for lower electronic states (96 atoms): 31 s on one H100.", "r²SCAN+rVV10 single points in our DFT code, with a search for lower electronic states and Berry phases (96 atoms): 139 s on 8 vCPUs (AMD EPYC 9755).", "r²SCAN single points in our DFT code, with a search for lower electronic states and Berry phases (96 atoms): 126 s on 8 vCPUs (AMD EPYC 9755).", "PBEsol single points in our DFT code, with a search for lower electronic states and Berry phases (96 atoms): 82 s on 8 vCPUs (AMD EPYC 9755).", "LDA single points in our DFT code, with a search for lower electronic states and Berry phases (96 atoms): 84 s on 8 vCPUs (AMD EPYC 9755)."]}